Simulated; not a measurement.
{"formula": "K6H2ICl3", "space_group": "C2/m", "property": "relaxed structure and formation energy", "method": {"name": "r²SCAN+rVV10", "program": "dft"}, "notes": ["A learned potential took the relaxation's first steps, and DFT finished it. No distortion of lower symmetry was looked for, except any that an order of spins or orbitals brings, so the crystal may be unstable against one.", "The values with spin–orbit coupling rest on a further run, with no atom moved. All the others leave it out.", "The hull is built from a list of measured and predicted phases of these elements, in the same method. Most of those were relaxed by a learned potential and then loosely by DFT, which in a few left the potential's cell as it was.", "A label such as K1 counts that element's sites, in the structure's order.", "The formation energy is relative to bcc K, H₂ molecules, solid I₂ and Cl₂ molecules.", "Our list of phases has no other structure of this formula, so none was compared.", "The gap in r²SCAN+rVV10 is typically 20 to 30% too narrow, by our tests."], "values": {"formation_energy_eV_per_atom": -1.479, "energy_above_hull_meV_per_atom": 50, "cohesive_energy_eV_per_atom": 2.78, "band_gap_eV": 4.06, "gap_is_direct": false, "least_direct_gap_eV": 4.14, "density_g_per_cm3": 2.11, "volume_Å3_per_atom": 30.82, "magnetic_order": "none", "formation_energy_with_spin_orbit_eV_per_atom": -1.477, "band_gap_with_spin_orbit_eV": 4.06, "least_direct_gap_with_spin_orbit_eV": 4.14, "dimensions_of_bonding": 3, "is_polar": false, "nearest_neighbours_Å": {"K–H": 2.91, "K–Cl": 3.0, "K–I": 3.3}, "neighbours": {"K1": "3 H (1 at 2.91 and 2 at 3.02 Å) and 3 Cl (2 at 3.20 and 1 at 3.22 Å) [KH₃Cl₃ octahedron, uneven bonds, angles 85 to 95°]", "K2": "3 Cl (1 at 3.02 and 2 at 3.25 Å), 2 H at 3.13 Å and 1 I at 3.30 Å [KCl₃H₂I octahedron, uneven bonds, angles 84 to 94°]", "K3": "3 Cl (2 at 3.00 and 1 at 3.20 Å), 1 H at 3.07 Å and 2 I at 3.30 Å [KCl₃HI₂ octahedron, uneven bonds, angles 84 to 95°]", "H": "6 K at 2.91 to 3.13 Å", "I": "6 K at 3.30 Å", "Cl1": "6 K (4 at 3.00 and 2 at 3.22 Å)", "Cl2": "6 K (1 at 3.02, 3 at 3.20 and 2 at 3.25 Å)"}, "lowest_mixture_of_other_formulas": [{"formula": "KCl", "space_group": "Fm-3m", "share_of_atoms": 0.5, "formation_energy_eV_per_atom": -2.288, "structure_is_from": "the Materials Project"}, {"formula": "KH", "space_group": "Fm-3m", "share_of_atoms": 0.333, "formation_energy_eV_per_atom": -0.309, "structure_is_from": "the Materials Project"}, {"formula": "KI", "space_group": "Fm-3m", "share_of_atoms": 0.167, "formation_energy_eV_per_atom": -1.693, "structure_is_from": "the Materials Project"}], "energy_above_that_mixture_meV_per_atom": 50}, "structure": {"cell": {"a": 19.237, "b": 4.437, "c": 8.91, "beta": 103.45}, "sites": [["K", "4i", 0.172, 0, 0.5743], ["K", "4i", 0.1763, 0, 0.0994], ["K", "4i", 0.4915, 0, 0.7216], ["H", "4i", 0.3274, 0, 0.6551], ["I", "2a", 0, 0, 0], ["Cl", "2c", 0, 0, 0.5], ["Cl", "4i", 0.3375, 0, 0.1726]], "relaxed_in": "r²SCAN+rVV10", "before_relaxation": {"source": "a calculated one from the Alexandria database", "space_group": "C2/m", "cell": {"a": 19.622, "b": 4.507, "c": 9.088, "beta": 103.37}, "sites": [["K", "4i", 0.1736, 0, 0.5735], ["K", "4i", 0.1757, 0, 0.0997], ["K", "4i", 0.4936, 0, 0.7226], ["H", "4i", 0.3266, 0, 0.6531], ["I", "2a", 0, 0, 0], ["Cl", "2c", 0, 0, 0.5], ["Cl", "4i", 0.3352, 0, 0.1729]]}}, "notes_on_the_results": {"notes": ["No moments survive from a start with parallel spins.", "The band gap is indirect, from a point near k = (1, 0.4, 0) to the zone-boundary point k = (1, 0, −0.5). The least direct gap lies at the zone-boundary point k = (1, 0, −0.5). Here k is in the reciprocal axes of the conventional cell."], "on_the_method": {"known_error": "On compounds with a large volume per atom in our tests, it missed measured formation enthalpies by 0.06 eV per atom and volumes by 1.7% on average. Its competing phases and elements may have used any of our builds. Put on one zero, their energies agreed within 0.13 meV per atom in nine of ten, but about one magnetic run in fifty ended in another state."}}, "run_times": {"relaxation_and_ground_state": ["The learned potential PET-MAD, first guess at the structure, which DFT may not use (12 atoms): 14 s on 4 vCPUs (AMD EPYC).", "r²SCAN+rVV10 single point, 2 runs (12 atoms): 8 s (25 k-points) and 20 s (24 k-points, spin-polarised) on 4 vCPUs (Intel Xeon).", "r²SCAN+rVV10 relaxation, 2 runs (12 atoms): 8 s (24 k-points, 5 steps) and 12 s (120 k-points, 2 steps) on 16 vCPUs (Intel Xeon).", "r²SCAN+rVV10 single point with band energies (12 atoms, 24 k-points, bands at 65 k-points): 9 s on 16 vCPUs (AMD EPYC).", "r²SCAN+rVV10 single point with band energies (12 atoms, 24 k-points, bands at 13 k-points): 17 s on 4 vCPUs (Intel Xeon).", "r²SCAN+rVV10+SOC single point with band energies (12 atoms, 25 k-points, bands at 11 k-points): 16 s on 16 vCPUs (Intel Xeon).", "Together these used 16 vCPU-minutes."]}}